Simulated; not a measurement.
{"formula": "NiPdO", "space_group": "P4/mmm", "property": "orbital make-up of the electronic states", "method": {"name": "r²SCAN, with Löwdin's projections of the states", "program": "our DFT code", "known_error": "In our tests on 61 crystals, our DFT code and VASP agreed within 0.05 eV on a centre and 1 point on a share nine times in ten, but another choice of orbitals often changes a share by 10 to 60% of itself, and typically moves a centre by 0.1 eV, or by 0.3 for an early metal's d and 0.7 for a metal's p."}, "notes": ["Our DFT code projects the states on free atoms' orbitals, made orthogonal by Löwdin's method, and our own script averages over energy, so counts and shares are approximate.", "A shell's centre is the mean energy of the middle 80% of its filled states, over all its element's atoms, and its marks are the means around their 10% and 90% points. Its count includes its share of the bonds, so a formally empty shell has one too.", "What a shell has below the lowest energy that is counted, as in the 2s bands of N, O and F, is left out, so its count can be short.", "Energies are from the Fermi level, and states are counted down to −12 eV. A shell may have gaps between its marks, so its centre is a mean and needn't be a level. Weight in a distant band can pull a mark far out, and the centre too.", "Densities of states are of both spins, and are converged to about 5%, except beside narrow peaks and in dips. Those at the Fermi level are averaged over about 0.1 eV, so beside a steep edge they take in its tail.", "The rest of the states lies in shells that aren't named, such as most elements' outer s, or in no orbital, as between the atoms. Most metals' empty p shells aren't projected on, so their neighbours' counts and shares take in part of that weight.", "The remaining notes are on the crystal's structure and ground state.", "Without a U, r²SCAN can turn an insulating oxide or halide with moments into a metal.", "r²SCAN can give a metal moments that are too large, or that the real one lacks, and can choose the wrong order."], "caution": "The crystal's structure or ground state is in some doubt; see the notes after the results.", "structure": {"cell": {"a": 2.841, "c": 4.298}, "sites": [["Ni", "1a", 0, 0, 0], ["Pd", "1d", 0.5, 0.5, 0.5], ["O", "1c", 0.5, 0.5, 0]], "relaxed_in": "r²SCAN", "starting_structure": "a calculated one from the Alexandria database"}, "values": {"filled_shells": {"Ni 3d": {"electrons_per_atom": 8.5, "centre_eV": -2.15, "lower_mark_eV": -5.0, "upper_mark_eV": -0.9}, "Pd 4d": {"electrons_per_atom": 9.2, "centre_eV": -2.34, "lower_mark_eV": -4.6, "upper_mark_eV": -0.8}, "O 2p": {"electrons_per_atom": 5.1, "centre_eV": -6.22, "lower_mark_eV": -7.9, "upper_mark_eV": -1.7}}, "states_at_the_fermi_level_per_eV_per_atom": 0.4, "mean_states_per_eV_per_atom_in_ranges_from_the_fermi_level": {"−1.5 to 0 eV": 1.36, "−0.3 to 0 eV": 0.44, "0 to 0.3 eV": 0.37, "0 to 1.5 eV": 0.28}, "shares_at_the_fermi_level_percent": {"Pd 4d": 47, "Ni 3d": 33, "O 2p": 9, "the rest": 11}, "states_at_the_fermi_level_per_eV_per_atom_of_its_element": {"Ni 3d": 0.4, "Pd 4d": 0.56, "O 2p": 0.11}}, "ground_state": {"method": "r²SCAN", "program": "our DFT code", "energy_above_hull_meV_per_atom": 341, "magnetic_order": "antiferromagnetic"}, "notes_on_the_results": {"notes": ["Within 1.5 eV of the Fermi level the density of states, per eV and atom and averaged over about 0.1 eV, is highest (2.42) at −0.90 eV. It stays above half of that from −2.58 to −0.73 eV, which reaches beyond those 1.5 eV. Within 1.5 eV of the Fermi level it is lowest (0.14) at +1.40 eV.", "The remaining notes are on the crystal's structure and ground state.", "The crystal's relaxation began in space group Cmcm with 12 atoms in the primitive cell, and ended within 0.03 Å of the higher symmetry of space group P4/mmm.", "Started from a learned potential's guess instead, DFT relaxes the crystal into another form, with space group Cmcm and 11.93 Å³ per atom, which is 23 meV per atom lower, and which the energy above the hull doesn't count.", "In its magnetic order, a distortion strains the crystal by up to 0.2%, which is averaged out in the structure that is given."]}, "run_times": {"this_property": ["Our DFT code, r²SCAN single point with density of states (24 atoms, 6×6×6 k-mesh, 12×12×12 k-mesh for the density of states, spin-polarised): 3.1 min on 16 vCPUs (AMD EPYC)."]}}